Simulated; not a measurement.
{"formula": "LaAg2BiO2Se2", "space_group": "P4mm", "property": "dielectric response", "method": {"name": "r²SCAN perturbation theory, at 0 K", "program": "dft", "known_error": "In our tests of r²SCAN on salts of Pb or Bi, without spin–orbit coupling, no electronic permittivity under 10 was compared with a measurement."}, "notes": ["r²SCAN can greatly overstate the polar distortion of a salt of Pb or Bi, and the frequencies and the static permittivity may then be well off.", "The indices and the reflectance, at normal incidence, hold well below the gap and above the vibrations, and the polarisability is by Clausius and Mossotti's relation. A single permittivity is a mean over directions, and the single index and the reflectance follow from the mean electronic permittivity. The principal indices are listed lowest first, and the birefringence is their spread.", "Tensors have x along a and y in the plane of a and b, and a Born tensor is that of the atom at its site's listed position, with a row for each direction of the field. An element's sites are numbered in the structure's order.", "The listed frequencies are harmonic, at Γ and transverse, with each degenerate set given once. Stability away from Γ wasn't calculated.", "The remaining notes are on the crystal's structure and ground state.", "The ground state's two gaps alone don't show whether spin–orbit coupling has inverted the bands.", "r²SCAN puts Cu's and Ag's filled d levels too high, so such a compound's gap is typically 0.6 to 1.1 eV too narrow, and can close.", "With spin–orbit coupling a gap in r²SCAN is usually too narrow, unless the bands are inverted, so it needn't be nearer the real one than the gap without."], "caution": "Some of these results are doubtful; see the notes after them.", "values": {"static_permittivity": null, "electronic_permittivity": 8.98, "ionic_permittivity": null, "refractive_index": 3.0, "principal_refractive_indices": [2.866, 3.06, 3.06], "birefringence": 0.195, "reflectance_below_the_gap": 0.25, "electronic_polarisability_Å3_per_formula_unit": 27.2, "static_permittivity_tensor": null, "electronic_permittivity_tensor": [[9.37, 0, 0], [0, 9.37, 0], [0, 0, 8.21]], "born_charges_e": [{"site": "Ag", "mean": 1.2, "tensor": [[1.33, 0, 0], [0, 1.12, 0], [0, 0, 1.13]]}, {"site": "La", "mean": 4.8, "tensor": [[4.49, 0, 0], [0, 4.49, 0], [0, 0, 5.43]]}, {"site": "Bi", "mean": 5.83, "tensor": [[6.53, 0, 0], [0, 6.53, 0], [0, 0, 4.41]]}, {"site": "O", "mean": -3.68, "tensor": [[-3.07, 0, 0], [0, -4.36, 0], [0, 0, -3.6]]}, {"site": "Se1", "mean": -2.94, "tensor": [[-3.25, 0, 0], [0, -3.25, 0], [0, 0, -2.32]]}, {"site": "Se2", "mean": -2.72, "tensor": [[-2.8, 0, 0], [0, -2.8, 0], [0, 0, -2.58]]}], "infrared_active_frequencies_cm-1": [17, 44, 78, 87, 112, 133, 137, 153, 175, 247, 406, 425], "permittivity_that_each_adds": null, "other_optical_frequencies_cm-1": [64, 329], "highest_polar_longitudinal_frequency_cm-1": 499}, "structure": {"cell": {"a": 4.066, "c": 9.49}, "sites": [["Ag", "2c", 0.5, 0, 0], ["La", "1a", 0, 0, 0.3693], ["Bi", "1b", 0.5, 0.5, 0.6255], ["O", "2c", 0.5, 0, 0.5044], ["Se", "1a", 0, 0, 0.8064], ["Se", "1b", 0.5, 0.5, 0.204]], "relaxed_in": "r²SCAN", "starting_structure": "a calculated one from the Open Quantum Materials Database"}, "ground_state": {"method": "r²SCAN", "program": "dft", "energy_above_hull_meV_per_atom": 11, "magnetic_order": "none"}, "notes_on_the_results": {"notes": ["The least direct gap is only 0.86 eV in r²SCAN, whose gaps are usually too narrow, and spin–orbit coupling is left out, so the electronic permittivity and the figures that follow from it may be far off.", "The static permittivity is too unsure to count as a result. A polar vibration, at 17 cm⁻¹, is too near zero to tell whether the crystal would distort, since for such a vibration a real frequency under 20 cm⁻¹ can't be told from an imaginary one. As calculated, the static permittivity would be 438 in the plane of a and b and 20.6 along c, with a mean of 299. The polar vibrations' mean frequency, weighted by what each adds and taken over inverse squares, is only roughly 18 cm⁻¹.", "The lowest optical vibration's kinetic energy is 62% Bi, 25% Se and 13% Ag, and the highest one's 92% O.", "In this method a strain lowers the structure's energy, so it is mechanically unstable, and these values are for it undistorted.", "Spin–orbit coupling may invert the bands, and these values, which leave it out, could then be far off."]}, "run_times": {"this_property": ["r²SCAN DFPT Γ-point phonons, permittivity and Born charges with their ground state (8 atoms, 144 k-points, 486-point k-mesh for the density and further k-points of its own for the field's response): 91 s on 16 vCPUs (AMD EPYC).", "r²SCAN DFPT Γ-point phonons with their ground state (8 atoms, 576 k-points): 72 s on 16 vCPUs (AMD EPYC).", "Together these used 43 vCPU-minutes."]}}